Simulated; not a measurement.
{"formula": "BiVO4", "space_group": "I4_1/amd", "property": "the elastic constants, and the bulk, shear and Young's moduli", "method": {"name": "small strains, starting from the crystal as relaxed in BLYP", "program": "our DFT code", "run_in": "BLYP", "as_run": ["Our DFT code strained the relaxed crystal, in BLYP."], "by_quantity": ["bulk modulus: BLYP, Hill's mean"], "in_general": "The cell is strained slightly along each independent direction, its atoms are relaxed, and the elastic constants are read from the stresses, in the ground state's own method and magnetic order. The moduli are Hill's means for a dense polycrystal at 0 K. They say how a perfect crystal gives at first, and nothing of when it yields or breaks. Our DFT code, VASP or ABINIT gives the forces and stresses, and our own scripts fit the constants to them. Outside our DFT code they also relax the atoms, and they correct VASP's stress for its cutoff."}, "notes": ["Our DFT code strained the relaxed crystal, in BLYP."], "caution": "Some of these results are doubtful; see the notes after them.", "structure": {"origin_choice": 2, "cell": {"a": 7.471, "c": 6.545}, "sites": [["Bi", "4a", 0, 0.75, 0.125], ["V", "4b", 0, 0.25, 0.375], ["O", "16h", 0, 0.0702, 0.2069]], "relaxed_in": "BLYP", "starting_structure": "a measured one from the Crystallography Open Database"}, "values": {"bulk_modulus_in_GPa": 100, "shear_modulus_in_GPa": 35, "Young's_modulus_in_GPa": 93}, "notes_on_the_results": {"notes": ["Elastic constants in GPa (atoms relaxed under strains of about 1%, x along a and y in the plane of a and b): C₁₁ = 160, C₁₂ = 36.3, C₁₃ = 76.7, C₃₃ = 242, C₄₄ = 33.6, C₆₆ = 12.1.", "A polycrystal, by Hill's mean: bulk modulus 100 GPa, shear modulus 34.5 GPa, Young's modulus 92.9 GPa, Poisson's ratio 0.35. The crystal is so anisotropic that the mean is only a rough guide, since Reuss's and Voigt's bounds put the shear modulus between 28.4 and 40.6 GPa."]}, "run_times": {"this_calculation": ["Our DFT code, BLYP relaxation in a fixed cell for the elastic constants, 2 runs (12 atoms, 5×5×5 k-mesh, 6 steps): 16 to 23 s each on 16 vCPUs (AMD EPYC).", "Our DFT code, BLYP relaxation in a fixed cell for the elastic constants, 2 runs (12 atoms, 5×5×5 k-mesh, 4 steps): 21 s each on 4 vCPUs (Intel Xeon).", "Together these used 13 vCPU-minutes."]}}